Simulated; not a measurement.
{"formula": "Mg3Ti2Al18", "space_group": "Fd-3m", "property": "surface energy and work function", "of": {"face": "(1 1 0)", "termination": "1.5 Al (out of 5 Al), with half a plane of MgTi at 1.21 Å, 2 Al at 1.38 Å, 3.5 Al (out of 5 Al) at 2.38 Å and Mg2TiAl4 at 3.80 Å beneath it as cut"}, "method": {"name": "r²SCAN on a slab", "program": "dft", "known_error": "In our r²SCAN tests, work functions were 0.2 eV too low on average and up to 0.7 (37 faces of 16 crystals), and five elements' mean surface energies within 21% of measurement; compounds' are untested."}, "notes": ["The surface stress is rough: in our test on one face of a metal, it went from 0.8 to 1.9 N/m with the mesh and the thickness.", "The cut isn't flat, but goes round some atoms.", "The cut breaks 25.0 Mg–Al (3.13 to 3.24 Å), 23.7 Al–Al (2.73 to 2.87 Å), 3.9 Ti–Al (2.60 Å) and 1.3 Mg–Mg (3.17 Å) bonds per nm², for the two new faces together.", "The slab is bare and stoichiometric. A learned potential (PET-OMat) chose its cut and starting positions, from which r²SCAN relaxed it. A reconstruction may have been missed, and no other thickness was tried."], "values": {"surface_energy_J_per_m2": 1.35, "work_function_eV": 4.26, "tensile_surface_stress_averaged_over_directions_N_per_m": 1.2, "outer_atoms_move_out_from_slab_middle_A": {"Al": -0.26}}, "structure": {"origin_choice": 2, "cell": {"a": 14.657}, "sites": [["Mg", "8a", 0.125, 0.125, 0.125], ["Mg", "16c", 0, 0, 0], ["Ti", "16d", 0.5, 0.5, 0.5], ["Al", "48f", 0.4865, 0.125, 0.125], ["Al", "96g", 0.0589, 0.0589, 0.3253]], "relaxed_in": "r²SCAN", "starting_structure": "a calculated one from the Materials Project", "slab": {"atoms": 92, "thickness_A": 10.4, "surface_cell": {"a": 10.36, "b": 14.66, "gamma": 90.0}}}, "ground_state": {"method": "r²SCAN", "program": "dft", "energy_above_hull_meV_per_atom": 0, "magnetic_order": "none"}, "run_times": {"this_property": ["The learned potential PET-OMat, first guess at the structure, which DFT may not use (46 atoms): 9 s on 4 vCPUs (AMD EPYC).", "The learned potential PET-OMat, screening and relaxations of candidate slabs, 4 runs: from 56 s (at most 112 atoms, 1 face) to 3.0 min (at most 200 atoms, 4 faces) on 16 vCPUs (Intel Xeon), summing to 7.2 min.", "r²SCAN relaxation in a fixed cell, 5 runs (92 atoms, cell with vacuum): from 58 s (16 k-points, 5 steps) to 2.1 min (16 k-points, 7 steps) on 16 vCPUs (AMD EPYC), summing to 8.4 min.", "r²SCAN single point, 8 runs: from 60 s (92 atoms, 36 k-points, cell with vacuum) to 3.0 min (92 atoms, 24 k-points, cell with vacuum) on 16 vCPUs (AMD EPYC), summing to 13 min.", "Together these used 7.7 vCPU-hours.", "These runs were for 5 cuts of its faces together."]}}